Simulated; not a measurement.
{"formula": "K2NHS2O7", "space_group": "P2_1/c", "property": "Bader charges", "method": {"name": "r²SCAN, with Bader's analysis of the density", "program": "our DFT code", "known_error": "In our tests on over 100 crystals, our DFT code's and VASP's mean charges of an element differed by 0.01 e in the median, and by about 0.3 e at most, in perchlorates, where our DFT code's match a calculation with all the electrons."}, "notes": ["Sites are numbered by element in the order of the structure's list, and are given only where an element's atoms differ by 0.05 e or more.", "A Bader charge is not an oxidation state: in a salt it's usually smaller, and in an alloy it also counts how the atoms share the space.", "Our own script averages the atoms' charges, and gives any maximum of the density on a bond between two like atoms of a non-metal or metalloid to those atoms.", "The remaining notes are on the crystal's structure and ground state.", "The gap in r²SCAN is typically 20 to 30% too narrow, by our tests."], "values": {"mean_charges_e": {"K": 0.91, "N": -0.67, "H": 0.46, "S": 3.88, "O": -1.34}, "charges_of_unlike_sites_e": {"S1": 3.79, "S2": 3.96, "O1": -1.41, "O2": -1.42, "O3": -1.42, "O4": -0.87, "O5": -1.42, "O6": -1.41, "O7": -1.41}, "mean_basin_volumes_Å3": {"K": 20.1, "N": 13.9, "H": 2.9, "S": 4.0, "O": 17.4}}, "structure": {"cell": {"a": 7.505, "b": 10.064, "c": 10.949, "beta": 109.78}, "sites": [["K", "4e", 0.0425, 0.2487, 0.0138], ["K", "4e", 0.3454, 0.5993, 0.8165], ["N", "4e", 0.3105, 0.0048, 0.8489], ["H", "4e", 0.3559, 0.5582, 0.4271], ["S", "4e", 0.0822, 0.5447, 0.2682], ["S", "4e", 0.4384, 0.242, 0.8717], ["O", "4e", 0.0277, 0.0161, 0.1477], ["O", "4e", 0.0186, 0.0291, 0.6475], ["O", "4e", 0.1124, 0.6859, 0.2536], ["O", "4e", 0.3007, 0.1324, 0.907], ["O", "4e", 0.3694, 0.6915, 0.5685], ["O", "4e", 0.3797, 0.2487, 0.2319], ["O", "4e", 0.3942, 0.1436, 0.437]], "relaxed_in": "r²SCAN", "starting_structure": "a measured one from the Crystallography Open Database"}, "ground_state": {"method": "r²SCAN", "program": "our DFT code", "energy_above_hull_meV_per_atom": 170, "magnetic_order": "none"}, "notes_on_the_results": {"notes": ["The basins leave out 4% of the cell, where the density is under 0.001 electrons per bohr³."]}, "run_times": {"this_property": ["Our DFT code, r²SCAN single point with Bader charges (52 atoms, 48 k-points): 39 s on 16 vCPUs (AMD EPYC)."]}}